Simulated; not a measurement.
{"formula": "Mg2Al3VS8", "space_group": "R-3m", "property": "band gap and magnetic moments under pressure", "method": {"name": "r²SCAN, from cells of slightly less and more volume with the shape and atoms relaxed, at 0 K", "program": "dft", "known_error": "In our tests of r²SCAN on nine mostly stiff crystals without moments, the gap's dE/d ln V was on average 1.0 eV from the measured one and its dE/dP 7 meV per GPa, though a soft crystal's error per GPa can be many times that, and those tests say nothing of a magnet's slopes."}, "notes": ["The remaining notes are on the crystal's structure and ground state.", "r²SCAN can choose the wrong magnetic order, or give one to a crystal that really has none."], "caution": "The crystal's structure or ground state is in some doubt; see the notes after the results.", "values": {"gap_slope_with_pressure_meV_per_GPa": -12.9, "gap_slope_with_log_volume_eV": 1.12, "least_direct_gap_slope_with_log_volume_eV": 1.1, "log_moment_slope_with_log_volume": 0.21, "hydrostatic_bulk_modulus_GPa": 86.8}, "structure": {"cell": {"a": 7.201, "c": 17.758}, "sites": [["Mg", "6c", 0, 0, 0.3744], ["Al", "9d", 0.5, 0, 0.5], ["V", "3a", 0, 0, 0], ["S", "6c", 0, 0, 0.2379], ["S", "18h", 0.1517, 0.8483, 0.0884]], "relaxed_in": "r²SCAN", "starting_structure": "a calculated one from the Materials Project"}, "ground_state": {"method": "r²SCAN", "program": "dft", "energy_above_hull_meV_per_atom": 33, "band_gap_eV": 0.76, "magnetic_order": "antiferromagnetic"}, "notes_on_the_results": {"notes": ["With 2% less and more volume (steps of 0.02 in ln V), and the shape and atoms relaxed, in the same magnetic order, the pressure changes by +1.81 and −1.66 GPa, which is a bulk modulus of 86.8 GPa. Each 1% of volume changes a by 0.34% and c by 0.33%.", "The r²SCAN gap changes by −23 meV when squeezed and by +22 meV when stretched, so dE/d ln V is 1.12 eV and dE/dP is −12.9 meV per GPa.", "The gap stays direct, so the least direct gap has nearly the same slope.", "The integral of the spin density's size, which is 0.17 μB per atom, changes by −0.42% when squeezed and by +0.43% when stretched, so d ln m/d ln V is 0.21.", "The remaining notes are on the crystal's structure and ground state.", "In its magnetic order, a distortion strains the crystal by up to 0.5% and shifts atoms by up to 0.02 Å, which is averaged out in the structure that is given.", "Without a U, the gap in r²SCAN of a compound with moments on an open d shell can be several times too narrow."]}, "run_times": {"this_property": ["r²SCAN relaxation in a fixed cell, 7 runs (28 atoms, 72 k-points, spin-polarised): from 30 s (2 steps) to 55 s (5 steps) on 16 vCPUs (AMD EPYC), summing to 5.2 min.", "r²SCAN single point with band energies, 3 runs (28 atoms, 72 k-points, bands at 39 k-points, spin-polarised): 27 to 30 s each on 16 vCPUs (AMD EPYC), summing to 87 s.", "Together these used 1.8 vCPU-hours."]}}